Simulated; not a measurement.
{"series": "Hf0.5Zr0.5O2 with 2n La on cation sites and n anion vacancies, in a cell of 32 formula units, as a (001) film at -2% strain", "what_changes": "the number n", "about": "These values are gathered from the members' own records, and the series may have further members that aren't given here. A pair of members is compared in the methods that have both. The methods disagree on it if two put it in opposite orders, each by more than any stated margin, and it's otherwise too close to tell if one is within that margin. Signs are counted likewise. A percentage is null where the mean size is within the margin. Agreement between methods doesn't show that they're right.", "quantities": [{"quantity": "the monoclinic (P2₁/c) phase's energy over that of the polar phase in the film's named orientation, in meV per formula unit", "methods_and_checks": ["DFT, from structures that the learned potential PET-MAD proposed. Each semilocal functional has its own relaxations, and any other method is a single point on those of r²SCAN+rVV10. A film is a bulk cell, strained from its own composition's stress-free polar phase. This phase takes its lowest orientation on that plane in r²SCAN+rVV10, while the polar one that it's set against isn't turned. The other methods mostly keep that orientation, which needn't be their lowest. The nearest checks against measurements follow, for r²SCAN+rVV10. The tetragonal phase's energy over the monoclinic's at 0 K, against the heats of that change in hot HfO2 and ZrO2: 28% too high on 2 values (mark 30%); the change is 98% off. This missed our marks. Whether the dopants with which one lab found a high remanent polarisation (Y, La, Sr, Ba, Nd, Sm and Er) favour polar over monoclinic HfO2, at 6.25%, more than those with a low one (Al, Ga, In, Mg, Co and Ni): 42 of 42 pairs go the right way. This met our marks. The order within either group wasn't tested. Which way HfO2's phases move with more Y, Sr, Ba, Mg or Ce, against experiment: 5 of 6 go the right way. This met our marks. The wrong one is Mg's."], "members": [{"member": "n = 0 (Hf16Zr16O64)", "r²SCAN+rVV10": -31.1, "r²SCAN": -46.6, "PBEsol": -46.8, "LDA": -34.3, "HSE06": -52.9}, {"member": "n = 1 (Hf15Zr15La2O63)", "r²SCAN+rVV10": -3.4, "r²SCAN": -16.5, "PBEsol": -17.3, "LDA": -5.1, "HSE06": -22.3}, {"member": "n = 2 (Hf14Zr14La4O62)", "note": "No value, as the polar phase distorted past our own limits for counting it as that phase, or changed its variant."}], "agreement": {"margin": 2.0, "all methods": {"on_each_member's_sign": {"agree": 2, "disagree": 0}, "on_each_pair's_order": {"agree": 1, "disagree": 0}}, "r²SCAN against r²SCAN+rVV10": {"on_each_member's_sign": {"agree": 2, "disagree": 0}, "on_each_pair's_order": {"agree": 1, "disagree": 0}, "mean_difference": -14.3, "mean_absolute_difference_as_percent_of_the_mean_size": 82.9, "mean_absolute_difference_in_changes_between_members_as_percent_of_their_mean_size": 8.7}, "PBEsol against r²SCAN+rVV10": {"on_each_member's_sign": {"agree": 2, "disagree": 0}, "on_each_pair's_order": {"agree": 1, "disagree": 0}, "mean_difference": -14.8, "mean_absolute_difference_as_percent_of_the_mean_size": 85.8, "mean_absolute_difference_in_changes_between_members_as_percent_of_their_mean_size": 6.5}, "LDA against r²SCAN+rVV10": {"on_each_member's_sign": {"agree": 2, "disagree": 0}, "on_each_pair's_order": {"agree": 1, "disagree": 0}, "mean_difference": -2.45, "mean_absolute_difference_as_percent_of_the_mean_size": 14.2, "mean_absolute_difference_in_changes_between_members_as_percent_of_their_mean_size": 5.4}, "HSE06 against r²SCAN+rVV10": {"on_each_member's_sign": {"agree": 2, "disagree": 0}, "on_each_pair's_order": {"agree": 1, "disagree": 0}, "mean_difference": -20.4, "mean_absolute_difference_as_percent_of_the_mean_size": 118.0, "mean_absolute_difference_in_changes_between_members_as_percent_of_their_mean_size": 10.5}}}, {"quantity": "the tetragonal (P4₂/nmc) phase's energy over that of the polar phase in the film's named orientation, in meV per formula unit", "methods_and_checks": ["DFT, from structures that the learned potential PET-MAD proposed. Each semilocal functional has its own relaxations, and any other method is a single point on those of r²SCAN+rVV10. A film is a bulk cell, strained from its own composition's stress-free polar phase. This phase takes its lowest orientation on that plane in r²SCAN+rVV10, while the polar one that it's set against isn't turned. The other methods mostly keep that orientation, which needn't be their lowest. The nearest checks against measurements follow, for r²SCAN+rVV10. The tetragonal phase's energy over the monoclinic's at 0 K, against the heats of that change in hot HfO2 and ZrO2: 28% too high on 2 values (mark 30%); the change is 98% off. This missed our marks. Whether the dopants with which one lab found a high remanent polarisation (Y, La, Sr, Ba, Nd, Sm and Er) favour polar over monoclinic HfO2, at 6.25%, more than those with a low one (Al, Ga, In, Mg, Co and Ni): 42 of 42 pairs go the right way. This met our marks. The order within either group wasn't tested. Which way HfO2's phases move with more Y, Sr, Ba, Mg or Ce, against experiment: 5 of 6 go the right way. This met our marks. The wrong one is Mg's."], "members": [{"member": "n = 0 (Hf16Zr16O64)", "r²SCAN+rVV10": 46.1, "r²SCAN": 49.9, "PBEsol": 42.4, "LDA": 29.5, "HSE06": 43.1}, {"member": "n = 1 (Hf15Zr15La2O63)", "r²SCAN+rVV10": 18.8, "r²SCAN": 22.6, "PBEsol": 14.3, "LDA": -0.2, "HSE06": 16.1}, {"member": "n = 2 (Hf14Zr14La4O62)", "note": "No value, as the polar phase distorted past our own limits for counting it as that phase, or changed its variant."}], "agreement": {"margin": 2.0, "all methods": {"on_each_member's_sign": {"agree": 1, "disagree": 0, "too_close_to_tell": 1}, "on_each_pair's_order": {"agree": 1, "disagree": 0}}, "r²SCAN against r²SCAN+rVV10": {"on_each_member's_sign": {"agree": 2, "disagree": 0}, "on_each_pair's_order": {"agree": 1, "disagree": 0}, "mean_difference": 3.8, "mean_absolute_difference_as_percent_of_the_mean_size": 11.7, "mean_absolute_difference_in_changes_between_members_as_percent_of_their_mean_size": 0.0}, "PBEsol against r²SCAN+rVV10": {"on_each_member's_sign": {"agree": 2, "disagree": 0}, "on_each_pair's_order": {"agree": 1, "disagree": 0}, "mean_difference": -4.1, "mean_absolute_difference_as_percent_of_the_mean_size": 12.6, "mean_absolute_difference_in_changes_between_members_as_percent_of_their_mean_size": 2.9}, "LDA against r²SCAN+rVV10": {"on_each_member's_sign": {"agree": 1, "disagree": 0, "too_close_to_tell": 1}, "on_each_pair's_order": {"agree": 1, "disagree": 0}, "mean_difference": -17.8, "mean_absolute_difference_as_percent_of_the_mean_size": 54.9, "mean_absolute_difference_in_changes_between_members_as_percent_of_their_mean_size": 8.8}, "HSE06 against r²SCAN+rVV10": {"on_each_member's_sign": {"agree": 2, "disagree": 0}, "on_each_pair's_order": {"agree": 1, "disagree": 0}, "mean_difference": -2.85, "mean_absolute_difference_as_percent_of_the_mean_size": 8.8, "mean_absolute_difference_in_changes_between_members_as_percent_of_their_mean_size": 1.1}}}, {"quantity": "the best-oriented polar phase's energy over that of the polar phase in the film's named orientation, in meV per formula unit", "methods_and_checks": ["DFT, from structures that the learned potential PET-MAD proposed. Each semilocal functional has its own relaxations, and any other method is a single point on those of r²SCAN+rVV10. A film is a bulk cell, strained from its own composition's stress-free polar phase. This phase takes its lowest orientation on that plane in r²SCAN+rVV10, while the polar one that it's set against isn't turned. The other methods mostly keep that orientation, which needn't be their lowest. The nearest checks against measurements follow, for r²SCAN+rVV10. The tetragonal phase's energy over the monoclinic's at 0 K, against the heats of that change in hot HfO2 and ZrO2: 28% too high on 2 values (mark 30%); the change is 98% off. This missed our marks. Whether the dopants with which one lab found a high remanent polarisation (Y, La, Sr, Ba, Nd, Sm and Er) favour polar over monoclinic HfO2, at 6.25%, more than those with a low one (Al, Ga, In, Mg, Co and Ni): 42 of 42 pairs go the right way. This met our marks. The order within either group wasn't tested. Which way HfO2's phases move with more Y, Sr, Ba, Mg or Ce, against experiment: 5 of 6 go the right way. This met our marks. The wrong one is Mg's."], "members": [{"member": "n = 0 (Hf16Zr16O64)", "r²SCAN+rVV10": -23.7, "r²SCAN": -22.2, "PBEsol": -22.6, "LDA": -24.2, "HSE06": -27.1}, {"member": "n = 1 (Hf15Zr15La2O63)", "r²SCAN+rVV10": -22.8, "r²SCAN": -21.7, "PBEsol": -22.2, "LDA": -23.5, "HSE06": -26.9}, {"member": "n = 2 (Hf14Zr14La4O62)", "note": "No value, as the polar phase distorted past our own limits for counting it as that phase, or changed its variant."}], "agreement": {"margin": 2.0, "all methods": {"on_each_member's_sign": {"agree": 2, "disagree": 0}, "on_each_pair's_order": {"agree": 0, "disagree": 0, "too_close_to_tell": 1}}, "r²SCAN against r²SCAN+rVV10": {"on_each_member's_sign": {"agree": 2, "disagree": 0}, "on_each_pair's_order": {"agree": 0, "disagree": 0, "too_close_to_tell": 1}, "mean_difference": 1.3, "mean_absolute_difference_as_percent_of_the_mean_size": 5.6, "mean_absolute_difference_in_changes_between_members_as_percent_of_their_mean_size": null}, "PBEsol against r²SCAN+rVV10": {"on_each_member's_sign": {"agree": 2, "disagree": 0}, "on_each_pair's_order": {"agree": 0, "disagree": 0, "too_close_to_tell": 1}, "mean_difference": 0.85, "mean_absolute_difference_as_percent_of_the_mean_size": 3.7, "mean_absolute_difference_in_changes_between_members_as_percent_of_their_mean_size": null}, "LDA against r²SCAN+rVV10": {"on_each_member's_sign": {"agree": 2, "disagree": 0}, "on_each_pair's_order": {"agree": 0, "disagree": 0, "too_close_to_tell": 1}, "mean_difference": -0.6, "mean_absolute_difference_as_percent_of_the_mean_size": 2.6, "mean_absolute_difference_in_changes_between_members_as_percent_of_their_mean_size": null}, "HSE06 against r²SCAN+rVV10": {"on_each_member's_sign": {"agree": 2, "disagree": 0}, "on_each_pair's_order": {"agree": 0, "disagree": 0, "too_close_to_tell": 1}, "mean_difference": -3.75, "mean_absolute_difference_as_percent_of_the_mean_size": 16.1, "mean_absolute_difference_in_changes_between_members_as_percent_of_their_mean_size": null}}}, {"quantity": "the polar phase's gap, in eV", "methods_and_checks": ["DFT, from structures that the learned potential PET-MAD proposed. Each semilocal functional has its own relaxations, and any other method is a single point on those of r²SCAN+rVV10. A film is a bulk cell, strained from its own composition's stress-free polar phase. The gap counts a defect's level. The nearest checks against measurements follow. The HSE06 gap, against a film of Hf0.5Zr0.5O2: 6% too high on 1 value (mark 10%). This met our marks."], "members": [{"member": "n = 0 (Hf16Zr16O64)", "r²SCAN+rVV10": 4.58, "r²SCAN": 4.58, "PBEsol": 4.02, "LDA": 4.03, "HSE06": 5.72}, {"member": "n = 1 (Hf15Zr15La2O63)", "r²SCAN+rVV10": 4.08, "r²SCAN": 4.08, "PBEsol": 3.54, "LDA": 3.52, "HSE06": 5.15}, {"member": "n = 2 (Hf14Zr14La4O62)", "note": "No value, as the polar phase distorted past our own limits for counting it as that phase, or changed its variant."}], "agreement": {"margin": 0.03, "all methods": {"on_each_member's_sign": {"agree": 2, "disagree": 0}, "on_each_pair's_order": {"agree": 1, "disagree": 0}}, "r²SCAN against r²SCAN+rVV10": {"on_each_member's_sign": {"agree": 2, "disagree": 0}, "on_each_pair's_order": {"agree": 1, "disagree": 0}, "mean_difference": 0.0, "mean_absolute_difference_as_percent_of_the_mean_size": 0.0, "mean_absolute_difference_in_changes_between_members_as_percent_of_their_mean_size": 0.0}, "PBEsol against r²SCAN+rVV10": {"on_each_member's_sign": {"agree": 2, "disagree": 0}, "on_each_pair's_order": {"agree": 1, "disagree": 0}, "mean_difference": -0.55, "mean_absolute_difference_as_percent_of_the_mean_size": 12.7, "mean_absolute_difference_in_changes_between_members_as_percent_of_their_mean_size": 4.0}, "LDA against r²SCAN+rVV10": {"on_each_member's_sign": {"agree": 2, "disagree": 0}, "on_each_pair's_order": {"agree": 1, "disagree": 0}, "mean_difference": -0.555, "mean_absolute_difference_as_percent_of_the_mean_size": 12.8, "mean_absolute_difference_in_changes_between_members_as_percent_of_their_mean_size": 2.0}, "HSE06 against r²SCAN+rVV10": {"on_each_member's_sign": {"agree": 2, "disagree": 0}, "on_each_pair's_order": {"agree": 1, "disagree": 0}, "mean_difference": 1.1, "mean_absolute_difference_as_percent_of_the_mean_size": 25.5, "mean_absolute_difference_in_changes_between_members_as_percent_of_their_mean_size": 14.0}}}, {"quantity": "the barrier to uniform reversal by the tetragonal structure, in meV per formula unit", "methods_and_checks": ["DFT, from structures that the learned potential PET-MAD proposed. Each semilocal functional has its own relaxations, and any other method is a single point on those of r²SCAN+rVV10. A film is a bulk cell, strained from its own composition's stress-free polar phase. A barrier is its top over the starting state, so it leaves out the larger climb from any lower structure on the way. Barriers have no measured values. The nearest checks against measurements follow, for r²SCAN+rVV10. The steepest slope of a uniform reversal's energy against its polarisation, on the route where it's least, against the coercive fields along c of (111) HfO2 films with Ce, Y or Zr: 7.7 times as large on 5 values (mark 50%). This missed our marks. Films switch by nuclei and moving walls."], "members": [{"member": "n = 0 (Hf16Zr16O64)", "r²SCAN+rVV10": 66.3, "r²SCAN": 65.6, "PBEsol": 61.2, "LDA": 57.0, "HSE06": 60.9}, {"member": "n = 1 (Hf15Zr15La2O63)", "note": "Its own record lists a doubt. In LDA, the reversed state of the route by the tetragonal structure relaxed to a structure nearer to the tetragonal phase.", "r²SCAN+rVV10": 63.2, "r²SCAN": 61.3, "PBEsol": 54.0, "HSE06": 54.5}, {"member": "n = 2 (Hf14Zr14La4O62)", "note": "No value, as the polar phase distorted past our own limits for counting it as that phase, or changed its variant."}], "agreement": {"margin": 2.0, "all methods": {"on_each_member's_sign": {"agree": 2, "disagree": 0}, "on_each_pair's_order": {"agree": 1, "disagree": 0}}, "r²SCAN against r²SCAN+rVV10": {"on_each_member's_sign": {"agree": 2, "disagree": 0}, "on_each_pair's_order": {"agree": 1, "disagree": 0}, "mean_difference": -1.3, "mean_absolute_difference_as_percent_of_the_mean_size": 2.0, "mean_absolute_difference_in_changes_between_members_as_percent_of_their_mean_size": 38.7}, "PBEsol against r²SCAN+rVV10": {"on_each_member's_sign": {"agree": 2, "disagree": 0}, "on_each_pair's_order": {"agree": 1, "disagree": 0}, "mean_difference": -7.15, "mean_absolute_difference_as_percent_of_the_mean_size": 11.0, "mean_absolute_difference_in_changes_between_members_as_percent_of_their_mean_size": 132.3}, "HSE06 against r²SCAN+rVV10": {"on_each_member's_sign": {"agree": 2, "disagree": 0}, "on_each_pair's_order": {"agree": 1, "disagree": 0}, "mean_difference": -7.05, "mean_absolute_difference_as_percent_of_the_mean_size": 10.9, "mean_absolute_difference_in_changes_between_members_as_percent_of_their_mean_size": 106.5}}}, {"quantity": "the barrier to uniform reversal across the cation planes, in meV per formula unit", "methods_and_checks": ["DFT, from structures that the learned potential PET-MAD proposed. Each semilocal functional has its own relaxations, and any other method is a single point on those of r²SCAN+rVV10. A film is a bulk cell, strained from its own composition's stress-free polar phase. A barrier is its top over the starting state, so it leaves out the larger climb from any lower structure on the way. Barriers have no measured values. The nearest checks against measurements follow, for r²SCAN+rVV10. The steepest slope of a uniform reversal's energy against its polarisation, on the route where it's least, against the coercive fields along c of (111) HfO2 films with Ce, Y or Zr: 7.7 times as large on 5 values (mark 50%). This missed our marks. Films switch by nuclei and moving walls."], "members": [{"member": "n = 0 (Hf16Zr16O64)", "note": "Its own record lists a doubt. In LDA the band across the cation planes settled on another way than in r²SCAN+rVV10, so its top (129.6 meV per formula unit) isn't counted as this route's barrier.", "r²SCAN+rVV10": 143.3, "r²SCAN": 152.4, "PBEsol": 148.5, "HSE06": 170.1}, {"member": "n = 1 (Hf15Zr15La2O63)", "r²SCAN+rVV10": 128.9, "r²SCAN": 136.1, "PBEsol": 129.9, "LDA": 129.5, "HSE06": 150.8}, {"member": "n = 2 (Hf14Zr14La4O62)", "note": "No value, as the polar phase distorted past our own limits for counting it as that phase, or changed its variant."}], "agreement": {"margin": 2.0, "all methods": {"on_each_member's_sign": {"agree": 2, "disagree": 0}, "on_each_pair's_order": {"agree": 1, "disagree": 0}}, "r²SCAN against r²SCAN+rVV10": {"on_each_member's_sign": {"agree": 2, "disagree": 0}, "on_each_pair's_order": {"agree": 1, "disagree": 0}, "mean_difference": 8.15, "mean_absolute_difference_as_percent_of_the_mean_size": 6.0, "mean_absolute_difference_in_changes_between_members_as_percent_of_their_mean_size": 13.2}, "PBEsol against r²SCAN+rVV10": {"on_each_member's_sign": {"agree": 2, "disagree": 0}, "on_each_pair's_order": {"agree": 1, "disagree": 0}, "mean_difference": 3.1, "mean_absolute_difference_as_percent_of_the_mean_size": 2.3, "mean_absolute_difference_in_changes_between_members_as_percent_of_their_mean_size": 29.2}, "HSE06 against r²SCAN+rVV10": {"on_each_member's_sign": {"agree": 2, "disagree": 0}, "on_each_pair's_order": {"agree": 1, "disagree": 0}, "mean_difference": 24.3, "mean_absolute_difference_as_percent_of_the_mean_size": 17.9, "mean_absolute_difference_in_changes_between_members_as_percent_of_their_mean_size": 34.0}}}, {"quantity": "the barrier on the lowest free path found, in meV per formula unit", "methods_and_checks": ["DFT, from structures that the learned potential PET-MAD proposed. Each semilocal functional has its own relaxations, and any other method is a single point on those of r²SCAN+rVV10. A film is a bulk cell, strained from its own composition's stress-free polar phase. A barrier is its top over the starting state, so it leaves out the larger climb from any lower structure on the way. On a free path the rows of atoms needn't reverse in step, so its barrier depends on the cell's size. The main method is r²SCAN+rVV10. The other methods have only the saddle that is highest in the main one. Barriers have no measured values. The nearest checks against measurements follow, for r²SCAN+rVV10. The steepest slope of a uniform reversal's energy against its polarisation, on the route where it's least, against the coercive fields along c of (111) HfO2 films with Ce, Y or Zr: 7.7 times as large on 5 values (mark 50%). This missed our marks. Films switch by nuclei and moving walls."], "members": [{"member": "n = 0 (Hf16Zr16O64)", "note": "Its own record lists a doubt. In PET-MAD the free path passes through a structure 44 meV per formula unit below both polar states. The barrier that is given counts from the start, and the climb out of that structure is larger.", "r²SCAN+rVV10": 30.4, "r²SCAN": 30.1, "PBEsol": 28.1, "LDA": 31.6, "HSE06": 33.0}, {"member": "n = 1 (Hf15Zr15La2O63)", "r²SCAN+rVV10": 26.0, "r²SCAN": 30.8, "PBEsol": 28.6, "LDA": 27.2, "HSE06": 36.0}, {"member": "n = 2 (Hf14Zr14La4O62)", "note": "No value, as the polar phase distorted past our own limits for counting it as that phase, or changed its variant."}], "agreement": {"margin": 2.0, "all methods": {"on_each_member's_sign": {"agree": 2, "disagree": 0}, "on_each_pair's_order": {"agree": 0, "disagree": 1}}, "r²SCAN against r²SCAN+rVV10": {"on_each_member's_sign": {"agree": 2, "disagree": 0}, "on_each_pair's_order": {"agree": 0, "disagree": 0, "too_close_to_tell": 1}, "mean_difference": 2.25, "mean_absolute_difference_as_percent_of_the_mean_size": 9.0, "mean_absolute_difference_in_changes_between_members_as_percent_of_their_mean_size": 115.9}, "PBEsol against r²SCAN+rVV10": {"on_each_member's_sign": {"agree": 2, "disagree": 0}, "on_each_pair's_order": {"agree": 0, "disagree": 0, "too_close_to_tell": 1}, "mean_difference": 0.15, "mean_absolute_difference_as_percent_of_the_mean_size": 8.7, "mean_absolute_difference_in_changes_between_members_as_percent_of_their_mean_size": 111.4}, "LDA against r²SCAN+rVV10": {"on_each_member's_sign": {"agree": 2, "disagree": 0}, "on_each_pair's_order": {"agree": 1, "disagree": 0}, "mean_difference": 1.2, "mean_absolute_difference_as_percent_of_the_mean_size": 4.3, "mean_absolute_difference_in_changes_between_members_as_percent_of_their_mean_size": 0.0}, "HSE06 against r²SCAN+rVV10": {"on_each_member's_sign": {"agree": 2, "disagree": 0}, "on_each_pair's_order": {"agree": 0, "disagree": 1}, "mean_difference": 6.3, "mean_absolute_difference_as_percent_of_the_mean_size": 22.3, "mean_absolute_difference_in_changes_between_members_as_percent_of_their_mean_size": 168.2}}}, {"quantity": "the polarisation that reverses by the tetragonal structure, in μC/cm²", "methods_and_checks": ["DFT, from structures that the learned potential PET-MAD proposed. Each semilocal functional has its own relaxations, and any other method is a single point on those of r²SCAN+rVV10. A film is a bulk cell, strained from its own composition's stress-free polar phase. The nearest checks against measurements follow, for r²SCAN+rVV10. The polarisation by the tetragonal route, against spontaneous ones inferred from Y-doped HfO2 films: 12% off on 3 values (mark 20%). This met our marks. That polarisation, against √3 times the remanent one of (111) HfO2 films with Ce, Y or Zr: 2.1 times as large on 5 values (mark 20%); the changes are 46% off; 2 of 2 go the right way. This missed our marks. A remanent value counts only the part of a film that is polar and switches."], "members": [{"member": "n = 0 (Hf16Zr16O64)", "r²SCAN+rVV10": 60.5, "r²SCAN": 58.9, "PBEsol": 60.7, "LDA": 62.1}, {"member": "n = 1 (Hf15Zr15La2O63)", "note": "Its own record lists a doubt. In LDA, the reversed state of the route by the tetragonal structure relaxed to a structure nearer to the tetragonal phase.", "r²SCAN+rVV10": 51.7, "r²SCAN": 50.5, "PBEsol": 51.5}, {"member": "n = 2 (Hf14Zr14La4O62)", "note": "No value, as the polar phase distorted past our own limits for counting it as that phase, or changed its variant."}], "agreement": {"margin": 0.3, "all methods": {"on_each_member's_sign": {"agree": 2, "disagree": 0}, "on_each_pair's_order": {"agree": 1, "disagree": 0}}, "r²SCAN against r²SCAN+rVV10": {"on_each_member's_sign": {"agree": 2, "disagree": 0}, "on_each_pair's_order": {"agree": 1, "disagree": 0}, "mean_difference": -1.4, "mean_absolute_difference_as_percent_of_the_mean_size": 2.5, "mean_absolute_difference_in_changes_between_members_as_percent_of_their_mean_size": 4.5}, "PBEsol against r²SCAN+rVV10": {"on_each_member's_sign": {"agree": 2, "disagree": 0}, "on_each_pair's_order": {"agree": 1, "disagree": 0}, "mean_difference": 0.0, "mean_absolute_difference_as_percent_of_the_mean_size": 0.4, "mean_absolute_difference_in_changes_between_members_as_percent_of_their_mean_size": 4.5}}}, {"quantity": "the polarisation that reverses across the cation planes, in μC/cm²", "methods_and_checks": ["DFT, from structures that the learned potential PET-MAD proposed. Each semilocal functional has its own relaxations, and any other method is a single point on those of r²SCAN+rVV10. A film is a bulk cell, strained from its own composition's stress-free polar phase. The nearest checks against measurements follow, for r²SCAN+rVV10. The polarisation by the tetragonal route, against spontaneous ones inferred from Y-doped HfO2 films: 12% off on 3 values (mark 20%). This met our marks. That polarisation, against √3 times the remanent one of (111) HfO2 films with Ce, Y or Zr: 2.1 times as large on 5 values (mark 20%); the changes are 46% off; 2 of 2 go the right way. This missed our marks. A remanent value counts only the part of a film that is polar and switches."], "members": [{"member": "n = 0 (Hf16Zr16O64)", "r²SCAN+rVV10": 65.6, "r²SCAN": 66.6, "PBEsol": 65.7, "LDA": 66.3}, {"member": "n = 1 (Hf15Zr15La2O63)", "r²SCAN+rVV10": 63.7, "r²SCAN": 65.0, "PBEsol": 64.8, "LDA": 65.5}, {"member": "n = 2 (Hf14Zr14La4O62)", "note": "No value, as the polar phase distorted past our own limits for counting it as that phase, or changed its variant."}], "agreement": {"margin": 0.3, "all methods": {"on_each_member's_sign": {"agree": 2, "disagree": 0}, "on_each_pair's_order": {"agree": 1, "disagree": 0}}, "r²SCAN against r²SCAN+rVV10": {"on_each_member's_sign": {"agree": 2, "disagree": 0}, "on_each_pair's_order": {"agree": 1, "disagree": 0}, "mean_difference": 1.15, "mean_absolute_difference_as_percent_of_the_mean_size": 1.8, "mean_absolute_difference_in_changes_between_members_as_percent_of_their_mean_size": 15.8}, "PBEsol against r²SCAN+rVV10": {"on_each_member's_sign": {"agree": 2, "disagree": 0}, "on_each_pair's_order": {"agree": 1, "disagree": 0}, "mean_difference": 0.6, "mean_absolute_difference_as_percent_of_the_mean_size": 0.9, "mean_absolute_difference_in_changes_between_members_as_percent_of_their_mean_size": 52.6}, "LDA against r²SCAN+rVV10": {"on_each_member's_sign": {"agree": 2, "disagree": 0}, "on_each_pair's_order": {"agree": 1, "disagree": 0}, "mean_difference": 1.25, "mean_absolute_difference_as_percent_of_the_mean_size": 1.9, "mean_absolute_difference_in_changes_between_members_as_percent_of_their_mean_size": 57.9}}}]}